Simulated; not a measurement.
{"formula": "PtSn4", "space_group": "P4/nbm", "property": "optical response and colour of a metal", "method": {"name": "r²SCAN", "program": "dft", "known_error": "In our tests on 21 metals, its reflectance near 633 nm missed the measured one by 4 percentage points in the median, but by 19 to 28 in copper, TiN and AuAl₂, and in an earlier test by 38 in VN."}, "notes": ["The spectrum is that of independent particles, without local fields or spin–orbit coupling. The free electrons' damping isn't calculated, but taken as 0.1 eV. The transitions between bands are smeared by 0.1 eV, and their lifetimes, which would smooth peaks and dips, are left out.", "A reflectance is a flat surface's at normal incidence, and the colour is that of its mirror reflection in daylight. They and ε are means over polarisations. The film is free-standing and has that mean ε, and the sunlight is AM1.5G. The sphere is far smaller than the wavelength, and a value for a range is a mean over photon energy.", "The lowest plasmon is taken as the first energy at which ε₁ rises through zero with an ε₂ under 2, or under 5 if that zero is sharp. The strongest peak of energy loss can lie far higher. Over 8 eV ε₁ often grazes zero, so the plasmon can be many eV wide, and another zero could have counted. Its energy hasn't been tested against measurement.", "The remaining notes are on the crystal's structure and ground state.", "r²SCAN puts grey tin, the reference for Sn, about 0.1 eV per atom too far below white tin, the metal (against the real difference in Mehl et al., arXiv:2010.07168). So a metal's formation energy can be about 0.1 eV too high for each Sn atom, as our fit to measured intermetallics also finds, with a wide scatter. That changes its energy above the hull only where elemental Sn is a competing phase."], "structure": {"origin_choice": 2, "cell": {"a": 6.486, "c": 5.704}, "sites": [["Pt", "2a", 0.25, 0.25, 0], ["Sn", "8m", 0.0788, 0.9212, 0.2558]], "relaxed_in": "r²SCAN", "starting_structure": "a calculated one from the Alexandria database"}, "values": {"unscreened_plasma_energy_of_free_electrons_eV": 5.05, "least_unscreened_plasma_energy_over_polarisations_eV": 4.92, "polarisation_of_plasmon_and_onset": "none, as they are those of the mean ε", "lowest_plasmon_eV": 14.27, "interband_onset_eV": null, "reflectance_percent": {"450 nm": 67, "550 nm": 70, "633 nm": 70, "650 nm": 70}, "permittivity_at_633_nm": {"ε1": -15, "ε2": 33}, "interband_ε2": {"0.5 eV": 108, "0.75 eV": 73, "1 eV": 46, "1.25 eV": 47, "1.5 eV": 46, "2 eV": 31, "3 eV": 17, "5 eV": 6.4}, "plasmonic_quality_−ε1/ε2_at_633_nm": 0.46, "colour_CIELAB": {"L*": 87, "a*": 0, "b*": 2, "C*": 2}, "sunlight_absorbed_by_an_opaque_piece_percent": 29, "daylight_through_a_10_nm_film_percent": 13, "width_of_hyperbolic_range_eV": 0.0, "absorption_of_a_small_sphere_in_water_um2_per_um3": {"400 to 700 nm": 10, "700 to 1350 nm": 3.0}, "mean_interband_ε2_from_800_to_2500_nm": 59}, "ground_state": {"method": "r²SCAN", "program": "dft", "energy_above_hull_meV_per_atom": 71, "magnetic_order": "none"}, "notes_on_the_results": {"notes": ["The free electrons' plasma energy is 5.05 eV (4.9 across c and 5.3 along c). With the transitions between bands, the lowest plasmon lies at 14.27 eV, where the mean ε₁ rises through zero and ε₂, with the free electrons' part, is 0.56.", "The mean ε₂ of the transitions between bands is already over 1 at 0.3 eV, the lowest energy that is looked at, so no onset is given. A clear window, in which it stays under 1 just above the plasmon, is looked for only where the plasmon lies under 5 eV.", "At 633 nm, depending on the polarisation, it reflects 69% across c and 73% along c, a contrast of 4 points.", "The absorption of a small sphere of it in water has no strong, clear peak between 0.5 and 5 eV, but rises to 69 μm² per μm³ by 5 eV. The sphere's plasmon needs ε₁ near −3.5 and a small ε₂.", "The remaining notes are on the crystal's structure and ground state.", "Another structure of this formula, a measured one (COD 1522862) in space group Ccce, lies 28 meV per atom below the crystal."]}, "run_times": {"this_property": ["r²SCAN single point with independent-particle optics (10 atoms, 250 k-points, 153 bands, k·p interpolation between the k-points): 1.8 min on 4 vCPUs (AMD EPYC)."]}}